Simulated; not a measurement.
{"material": "TaPt₃ on Ge(111)", "family": "metallic compounds on silicon and germanium", "design": {"semiconductor": "Ge", "face": "(111)", "contact": "TaPt3"}, "name": "TaPt₃ on Ge(111)", "semiconductor": "Ge", "semiconductor_face": "(111)", "contact": "TaPt3", "contact_structure": "relaxed from COD 1523695", "contact_space_group": "P2_1/m", "spin": "none, so any magnetic order is left out", "terminating_element": null, "segregated_element": null, "method": "Periodic cells of alternating semiconductor and contact, each with two interfaces and its own orientation of the contact, which takes the strain. The learned potential PET-MAD chose each cell's endings and arrangement. Our DFT code then relaxed all but the semiconductor's middle in r²SCAN (PAW, 480 eV). A barrier joins r²SCAN's Fermi level to the bulk's HSE06 band edges through the electrostatic potential in that middle, with spin–orbit coupling in the valence edge. It and the interface energy are means of the cell's two interfaces. The interface energy is against the bulk semiconductor and the strained contact, whose strain energy is the learned potential's, at the chemical potentials given, which are in the middle of any range that is left free, and against the pure element for any added atoms. That with no reservoir has each cell at the potentials that favour it least, of those that the two crystals allow. A relaxation has settled once its forces are under 0.12 eV/Å and the next step promises under 0.03 eV, or once they are under 0.35 eV/Å and two steps have gained under 0.03 eV.", "check_against_measurements": {"summary": "This method failed its comparison with measurements on such contacts. Against published barriers of 12 compound contacts on Si and Ge, half of them sputtered nitrides and most with one reading, it was 0.30 eV off (root mean square). The difference between two contacts was 0.36 eV off, which is worse than the 0.26 eV of predicting none, and had the right sign in only 7 of 18 pairs that differ by 0.2 eV or more. Three of the nitrides, including the worst miss, had an amorphous layer at the interface, which the calculation lacks, but it fails without them too. SiGe and interface energies are unchecked. So these values are this method's, and aren't known to be a real contact's.", "properties": {}}, "known_limit": "In the comparison with measurements, six of the seven contacts on Ge whose electron barriers were calculated under 0.35 eV measure 0.49 to 0.60 eV. So a low calculated electron barrier on Ge, or a high one for holes, is probably not a real contact's.", "notes": ["every interface is clean and at 0 K; the search lets the outer 3 to 4 Å of each crystal mix, which for a reactive metal can take up most or all of the contact, as that may be only 11 Å thick", "the search is short and can miss the lowest arrangement, and the barriers have no image lowering or band bending", "the k-mesh is shifted to leave out the zone's centre, so states at a band's very edge aren't sampled; a negative barrier means that the Fermi level lies in the band, and its size is rough", "VASP supplied the band edges' small steps from the k-mesh to the true extrema, and the spin–orbit shift"], "caution": "Some of these results are doubtful; see the notes after them.", "electron_barrier_eV": 0.71, "hole_barrier_eV": -0.06, "hse06_band_gap_eV": 0.65, "interface_energy_J_per_m2": 0.78, "interface_energy_with_no_reservoir_J_per_m2": 1.1, "values_are": "means over the cells", "cells_without_a_result": 0, "barrier_standard_error_eV": 0.1, "barrier_standard_error_is": "from the 0.14 eV by which such a contact's cells usually scatter", "chemical_potentials_against_the_elements_eV": {"Ge": 0.0, "Ta": -1.54, "Pt": -0.51}, "cells": [{"contact_face": "(100)", "contact_strains_percent": [-1.4, -4.6], "area_angstrom2": 97.6, "formula": "Ge105Pt57Ta16", "electron_barrier_eV": 0.68, "hole_barrier_eV": -0.03, "interface_energy_J_per_m2": 0.67, "k_mesh": [4, 4, 1], "largest_force_eV_per_angstrom": 0.093, "relaxation_settled": true, "thickest_mixed_layer_angstrom": 2.6, "contact_atoms": 73, "contact_atoms_over_3.6_angstrom_from_the_semiconductors": 30, "structure_from_the_learned_potential": {"lattice_angstrom": [[-2.007, 10.427, 0.0], [-8.027, -6.951, 0.0], [2.302, 3.265, 35.501]], "species": ["Ta", "Ta", "Pt", "Pt", "Pt", "Pt", "Pt", "Pt", "Ta", "Ta", "Pt", "Pt", "Pt", "Pt", "Pt", "Pt", "Ge", "Ge", "Pt", "Ge", "Pt", "Ge", "Pt", "Pt", "Ge", "Ge", "Ge", "Ge", "Ge", "Ge", "Ge", "Ge", "Ge", "Ge", "Ge", "Ge", "Ge", "Ge", "Ge", "Ge", "Ge", "Ge", "Ge", "Ge", "Ge", "Ge", "Ge", "Ge", "Ge", "Ge", "Ge", "Ge", "Ge", "Ge", "Ge", "Ge", "Ge", "Ge", "Ge", "Ge", "Ge", "Ge", "Ge", "Ge", "Ge", "Ge", "Ge", "Ge", "Ge", "Ge", "Ge", "Ge", "Ge", "Ge", "Ge", "Ge", "Ge", "Ge", "Ge", "Ge", "Ge", "Ge", "Ge", "Ge", "Ge", "Ge", "Ge", "Ge", "Ge", "Ge", "Ge", "Ge", "Ge", "Ge", "Ge", "Ge", "Ge", "Ge", "Ge", "Ge", "Ge", "Ge", "Ge", "Ge", "Ge", "Ge", "Ge", "Ge", "Ge", "Ge", "Ge", "Ge", "Ge", "Ge", "Ge", "Pt", "Pt", "Ge", "Pt", "Ge", "Pt", "Ge", "Ge", "Ge", "Ge", "Pt", "Ge", "Pt", "Ge", "Ge", "Ge", "Pt", "Pt", "Pt", "Pt", "Pt", "Ta", "Ta", "Pt", "Pt", "Pt", "Pt", "Pt", "Pt", "Ta", "Ta", "Pt", "Pt", "Ta", "Ta", "Pt", "Pt", "Pt", "Pt", "Ta", "Ta", "Pt", "Pt", "Pt", "Pt", "Pt", "Pt", "Pt", "Pt", "Pt", "Pt", "Pt", "Pt", "Ta", "Ta", "Pt", "Pt", "Pt", "Pt", "Ta", "Ta", "Pt", "Pt"], "cartesian_positions_angstrom": [[-4.918, 4.619, -14.116], [-3.938, -0.575, -14.115], [-5.424, 7.228, -14.071], [-4.465, 1.979, -13.958], [-1.823, 1.143, -13.686], [-3.318, 8.984, -13.694], [-2.319, 3.737, -13.653], [-2.859, 6.319, -13.653], [-8.286, -1.525, -13.384], [-9.288, 3.83, -13.32], [-8.783, 1.119, -13.18], [-5.711, -2.277, -12.864], [-7.18, 5.518, -12.818], [-6.75, 2.942, -12.768], [-6.248, 0.292, -12.573], [-7.779, -4.152, -12.314], [-2.731, -1.583, -11.676], [-3.515, 3.152, -11.547], [-3.607, 0.688, -11.419], [-2.513, 6.738, -11.226], [-5.089, 6.544, -11.074], [-1.16, 1.192, -11.151], [-1.458, 4.536, -11.039], [-2.176, 9.338, -11.05], [-5.654, 4.147, -10.892], [-7.753, 1.719, -10.87], [-7.25, -1.233, -10.799], [-5.777, -3.616, -10.788], [-3.978, 0.15, -8.941], [-4.22, 6.852, -8.736], [-1.978, 3.602, -8.736], [-2.084, 10.331, -8.71], [-7.928, 0.042, -8.632], [-6.014, 3.475, -8.548], [-6.036, -3.485, -8.378], [-2.096, 8.008, -7.864], [-2.018, 1.229, -7.851], [-4.017, -2.174, -7.817], [-5.934, 1.157, -7.791], [-8.083, 4.552, -7.793], [-4.012, 4.625, -7.746], [-8.064, -2.276, -7.721], [-8.027, -2.317, -5.325], [-2.007, 8.11, -5.325], [-6.02, 1.158, -5.325], [-8.027, 4.634, -5.325], [-2.007, 1.158, -5.325], [-4.013, 4.634, -5.325], [-4.013, -2.317, -5.325], [-6.02, -1.158, -4.506], [-8.027, 2.317, -4.506], [-4.013, 2.317, -4.506], [-6.02, 5.793, -4.506], [-8.027, -4.634, -4.506], [-2.007, 5.793, -4.506], [-2.007, -1.158, -4.506], [-6.02, -1.158, -2.048], [-8.027, 2.317, -2.048], [-4.013, 2.317, -2.048], [-6.02, 5.793, -2.048], [-8.027, -4.634, -2.048], [-2.007, 5.793, -2.048], [-2.007, -1.158, -2.048], [-4.013, 0.0, -1.229], [-6.02, 3.476, -1.229], [-2.007, 3.476, -1.229], [-4.013, 6.951, -1.229], [-6.02, -3.476, -1.229], [-8.027, 0.0, -1.229], [-2.007, 10.427, -1.229], [-4.013, 0.0, 1.229], [-6.02, 3.476, 1.229], [-2.007, 3.476, 1.229], [-4.013, 6.951, 1.229], [-6.02, -3.476, 1.229], [-8.027, 0.0, 1.229], [0.0, 0.0, 1.229], [-2.007, 1.158, 2.048], [-4.013, 4.634, 2.048], [-8.027, -2.317, 2.048], [-2.007, 8.11, 2.048], [-4.013, -2.317, 2.048], [-6.02, 1.158, 2.048], [-8.027, 4.634, 2.048], [-2.007, 1.158, 4.506], [-4.013, 4.634, 4.506], [-8.027, -2.317, 4.506], [-2.007, 8.11, 4.506], [-4.013, -2.317, 4.506], [-6.02, 1.158, 4.506], [-8.027, 4.634, 4.506], [-8.027, -4.634, 5.325], [-2.007, 5.793, 5.325], [-6.02, -1.158, 5.325], [-8.027, 2.317, 5.325], [-2.007, -1.158, 5.325], [-4.013, 2.317, 5.325], [-6.02, 5.793, 5.325], [-2.011, 5.837, 7.731], [-8.065, 2.294, 7.744], [-6.004, 5.843, 7.778], [-8.044, -4.679, 7.81], [-2.041, -1.122, 7.813], [-5.976, -1.152, 7.817], [-4.011, 2.246, 7.844], [-2.017, 3.534, 8.538], [-8.003, -0.04, 8.614], [-6.001, 3.506, 8.626], [-6.046, -3.494, 8.614], [-3.973, 6.989, 8.659], [-2.013, 10.374, 8.727], [-4.024, -0.044, 8.915], [-7.252, 2.451, 10.759], [-5.125, 4.603, 10.844], [-2.235, 4.272, 10.904], [-7.4, -0.024, 11.006], [-3.671, 6.597, 11.083], [-6.258, -3.8, 11.092], [-9.702, 3.324, 11.191], [-1.922, -1.295, 11.492], [-4.141, -0.124, 11.43], [-1.538, 7.757, 11.814], [-3.505, 2.281, 11.892], [-0.828, 1.884, 12.017], [-7.99, -2.259, 12.161], [-6.354, 5.965, 12.538], [-8.033, 4.145, 12.774], [-5.692, 3.204, 12.83], [-5.996, 0.747, 12.865], [-4.694, -2.063, 12.975], [-3.698, 6.378, 13.589], [-2.684, 1.15, 14.002], [-2.227, -1.483, 14.013], [-3.204, 3.889, 14.078], [-8.568, -4.058, 14.248], [-1.65, 7.956, 14.311], [-0.118, 0.225, 14.51], [-9.09, -1.505, 14.655], [-6.475, -2.302, 14.774], [-7.068, 0.253, 14.951], [-7.575, 2.846, 14.938], [-6.02, -4.928, 14.929], [-3.838, -3.275, 15.262], [-4.94, 2.016, 15.329], [-5.449, 4.612, 15.391], [-4.453, -0.566, 15.405], [-3.0, 5.114, 16.507], [-1.998, -0.117, 16.418], [-2.458, 2.507, 16.439], [-3.462, 7.698, 16.49], [-8.383, -2.726, 16.904], [-9.426, 2.488, 16.905], [-7.912, -5.32, 16.892], [-8.913, -0.104, 16.985], [-6.827, 1.651, 17.38], [-5.804, -3.559, 17.331], [-7.331, 4.257, 17.347], [-6.332, -0.973, 17.368], [-4.258, 0.791, 17.776], [-5.248, 6.008, 17.8], [-4.751, 3.405, 17.783], [-3.757, -1.81, 17.758], [-1.795, 1.275, 18.942], [-2.796, 6.484, 19.027], [-2.286, 3.875, 18.985], [-3.306, 9.082, 18.958], [-7.75, -3.925, 19.359], [-8.759, 1.296, 19.39], [-8.269, -1.324, 19.418], [-9.273, 3.898, 19.396], [-6.173, 0.408, 19.816], [-7.172, 5.645, 19.783], [-6.681, 3.035, 19.789], [-5.67, -2.166, 19.837], [-4.599, 4.768, 20.286], [-3.595, -0.424, 20.251], [-4.049, 2.196, 20.298], [-5.069, 7.405, 20.314]]}, "structure_relaxed_in_r2scan": {"lattice_angstrom": [[-2.007, 10.427, 0.0], [-8.027, -6.951, 0.0], [2.342, 3.327, 35.443]], "species": ["Ta", "Ta", "Pt", "Pt", "Pt", "Pt", "Pt", "Pt", "Ta", "Ta", "Pt", "Pt", "Pt", "Pt", "Pt", "Pt", "Ge", "Ge", "Pt", "Ge", "Pt", "Ge", "Pt", "Pt", "Ge", "Ge", "Ge", "Ge", "Ge", "Ge", "Ge", "Ge", "Ge", "Ge", "Ge", "Ge", "Ge", "Ge", "Ge", "Ge", "Ge", "Ge", "Ge", "Ge", "Ge", "Ge", "Ge", "Ge", "Ge", "Ge", "Ge", "Ge", "Ge", "Ge", "Ge", "Ge", "Ge", "Ge", "Ge", "Ge", "Ge", "Ge", "Ge", "Ge", "Ge", "Ge", "Ge", "Ge", "Ge", "Ge", "Ge", "Ge", "Ge", "Ge", "Ge", "Ge", "Ge", "Ge", "Ge", "Ge", "Ge", "Ge", "Ge", "Ge", "Ge", "Ge", "Ge", "Ge", "Ge", "Ge", "Ge", "Ge", "Ge", "Ge", "Ge", "Ge", "Ge", "Ge", "Ge", "Ge", "Ge", "Ge", "Ge", "Ge", "Ge", "Ge", "Ge", "Ge", "Ge", "Ge", "Ge", "Ge", "Ge", "Ge", "Ge", "Pt", "Pt", "Ge", "Pt", "Ge", "Pt", "Ge", "Ge", "Ge", "Ge", "Pt", "Ge", "Pt", "Ge", "Ge", "Ge", "Pt", "Pt", "Pt", "Pt", "Pt", "Ta", "Ta", "Pt", "Pt", "Pt", "Pt", "Pt", "Pt", "Ta", "Ta", "Pt", "Pt", "Ta", "Ta", "Pt", "Pt", "Pt", "Pt", "Ta", "Ta", "Pt", "Pt", "Pt", "Pt", "Pt", "Pt", "Pt", "Pt", "Pt", "Pt", "Pt", "Pt", "Ta", "Ta", "Pt", "Pt", "Pt", "Pt", "Ta", "Ta", "Pt", "Pt"], "cartesian_positions_angstrom": [[-4.91, 4.581, -14.104], [-3.921, -0.603, -14.118], [-5.38, 7.205, -14.052], [-4.482, 1.945, -13.939], [-1.827, 1.113, -13.669], [-3.297, 8.971, -13.706], [-2.339, 3.718, -13.648], [-2.831, 6.307, -13.636], [-8.246, -1.531, -13.365], [-9.259, 3.819, -13.291], [-8.778, 1.098, -13.109], [-5.672, -2.288, -12.848], [-7.138, 5.508, -12.747], [-6.761, 2.915, -12.739], [-6.246, 0.276, -12.569], [-7.789, -4.191, -12.326], [-2.752, -1.597, -11.69], [-3.5, 3.149, -11.482], [-3.64, 0.679, -11.467], [-2.523, 6.71, -11.201], [-5.049, 6.548, -11.002], [-1.206, 1.202, -11.133], [-1.448, 4.503, -11.03], [-2.237, 9.366, -11.028], [-5.641, 4.154, -10.863], [-7.784, 1.763, -10.797], [-7.258, -1.218, -10.774], [-5.88, -3.62, -10.776], [-3.986, 0.174, -8.971], [-4.237, 6.847, -8.675], [-2.0, 3.609, -8.731], [-2.095, 10.32, -8.689], [-7.939, 0.028, -8.599], [-6.042, 3.49, -8.531], [-6.047, -3.485, -8.361], [-2.106, 7.993, -7.856], [-2.029, 1.225, -7.856], [-4.033, -2.148, -7.833], [-5.933, 1.159, -7.799], [-8.103, 4.553, -7.787], [-4.022, 4.611, -7.731], [-8.077, -2.292, -7.717], [-8.027, -2.317, -5.325], [-2.007, 8.11, -5.325], [-6.02, 1.158, -5.325], [-8.027, 4.634, -5.325], [-2.007, 1.158, -5.325], [-4.013, 4.634, -5.325], [-4.013, -2.317, -5.325], [-6.02, -1.158, -4.506], [-8.027, 2.317, -4.506], [-4.013, 2.317, -4.506], [-6.02, 5.793, -4.506], [-8.027, -4.634, -4.506], [-2.007, 5.793, -4.506], [-2.007, -1.158, -4.506], [-6.02, -1.158, -2.048], [-8.027, 2.317, -2.048], [-4.013, 2.317, -2.048], [-6.02, 5.793, -2.048], [-8.027, -4.634, -2.048], [-2.007, 5.793, -2.048], [-2.007, -1.158, -2.048], [-4.013, 0.0, -1.229], [-6.02, 3.476, -1.229], [-2.007, 3.476, -1.229], [-4.013, 6.951, -1.229], [-6.02, -3.476, -1.229], [-8.027, 0.0, -1.229], [-2.007, 10.427, -1.229], [-4.013, 0.0, 1.229], [-6.02, 3.476, 1.229], [-2.007, 3.476, 1.229], [-4.013, 6.951, 1.229], [-6.02, -3.476, 1.229], [-8.027, 0.0, 1.229], [0.0, 0.0, 1.229], [-2.007, 1.158, 2.048], [-4.013, 4.634, 2.048], [-8.027, -2.317, 2.048], [-2.007, 8.11, 2.048], [-4.013, -2.317, 2.048], [-6.02, 1.158, 2.048], [-8.027, 4.634, 2.048], [-2.007, 1.158, 4.506], [-4.013, 4.634, 4.506], [-8.027, -2.317, 4.506], [-2.007, 8.11, 4.506], [-4.013, -2.317, 4.506], [-6.02, 1.158, 4.506], [-8.027, 4.634, 4.506], [-8.027, -4.634, 5.325], [-2.007, 5.793, 5.325], [-6.02, -1.158, 5.325], [-8.027, 2.317, 5.325], [-2.007, -1.158, 5.325], [-4.013, 2.317, 5.325], [-6.02, 5.793, 5.325], [-2.026, 5.811, 7.725], [-8.105, 2.28, 7.73], [-6.026, 5.826, 7.777], [-8.032, -4.676, 7.827], [-2.049, -1.145, 7.823], [-5.972, -1.134, 7.826], [-4.021, 2.232, 7.849], [-2.02, 3.506, 8.526], [-8.025, -0.046, 8.569], [-6.046, 3.476, 8.608], [-6.023, -3.475, 8.62], [-3.993, 6.949, 8.634], [-2.022, 10.37, 8.72], [-4.014, -0.046, 8.946], [-7.316, 2.423, 10.779], [-5.11, 4.491, 10.833], [-2.245, 4.179, 10.899], [-7.558, -0.079, 10.973], [-3.73, 6.544, 11.06], [-6.123, -3.7, 11.094], [-9.763, 3.249, 11.181], [-1.947, -1.369, 11.394], [-4.075, -0.185, 11.482], [-1.624, 7.678, 11.762], [-3.56, 2.24, 11.864], [-0.845, 1.865, 11.994], [-7.984, -2.34, 12.106], [-6.277, 5.883, 12.596], [-8.068, 4.175, 12.711], [-5.691, 3.154, 12.886], [-6.057, 0.698, 12.739], [-4.777, -2.129, 12.919], [-3.757, 6.438, 13.583], [-2.679, 1.185, 13.973], [-2.231, -1.449, 13.938], [-3.189, 3.949, 14.001], [-8.544, -4.026, 14.234], [-1.668, 7.993, 14.239], [-0.118, 0.257, 14.494], [-9.061, -1.449, 14.573], [-6.453, -2.262, 14.792], [-7.044, 0.294, 14.897], [-7.565, 2.896, 14.942], [-5.992, -4.902, 14.903], [-3.848, -3.222, 15.241], [-4.933, 2.059, 15.341], [-5.43, 4.648, 15.343], [-4.439, -0.525, 15.348], [-2.974, 5.157, 16.42], [-1.99, -0.083, 16.359], [-2.438, 2.534, 16.376], [-3.446, 7.736, 16.459], [-8.352, -2.693, 16.823], [-9.41, 2.522, 16.874], [-7.878, -5.281, 16.85], [-8.878, -0.069, 16.938], [-6.803, 1.694, 17.332], [-5.775, -3.521, 17.296], [-7.293, 4.291, 17.341], [-6.313, -0.931, 17.363], [-4.232, 0.826, 17.743], [-5.219, 6.049, 17.759], [-4.712, 3.447, 17.761], [-3.739, -1.768, 17.734], [-1.75, 1.312, 18.89], [-2.767, 6.518, 18.976], [-2.243, 3.914, 18.929], [-3.274, 9.114, 18.919], [-7.7, -3.883, 19.28], [-8.724, 1.335, 19.338], [-8.23, -1.287, 19.394], [-9.227, 3.933, 19.362], [-6.128, 0.442, 19.807], [-7.119, 5.681, 19.76], [-6.626, 3.075, 19.76], [-5.625, -2.122, 19.827], [-4.546, 4.813, 20.265], [-3.533, -0.382, 20.248], [-3.988, 2.233, 20.247], [-5.023, 7.45, 20.299]]}}, {"contact_face": "(100)", "contact_strains_percent": [-1.4, -4.6], "area_angstrom2": 97.6, "formula": "Ge99Pt84Ta26", "electron_barrier_eV": 0.74, "hole_barrier_eV": -0.09, "interface_energy_J_per_m2": 0.89, "k_mesh": [4, 4, 1], "largest_force_eV_per_angstrom": 0.059, "relaxation_settled": true, "thickest_mixed_layer_angstrom": 1.4, "contact_atoms": 110, "contact_atoms_over_3.6_angstrom_from_the_semiconductors": 71, "structure_from_the_learned_potential": {"lattice_angstrom": [[-2.007, 10.427, 0.0], [-8.027, -6.951, 0.0], [-4.154, -1.961, 40.59]], "species": ["Pt", "Pt", "Pt", "Pt", "Ta", "Pt", "Pt", "Ta", "Pt", "Pt", "Pt", "Pt", "Pt", "Ta", "Pt", "Ta", "Pt", "Pt", "Pt", "Ge", "Pt", "Ge", "Ge", "Pt", "Pt", "Pt", "Ge", "Ge", "Pt", "Ge", "Ge", "Pt", "Ge", "Ge", "Ge", "Ge", "Ge", "Ge", "Ge", "Ge", "Ge", "Ge", "Ge", "Ge", "Ge", "Ge", "Ge", "Ge", "Ge", "Ge", "Ge", "Ge", "Ge", "Ge", "Ge", "Ge", "Ge", "Ge", "Ge", "Ge", "Ge", "Ge", "Ge", "Ge", "Ge", "Ge", "Ge", "Ge", "Ge", "Ge", "Ge", "Ge", "Ge", "Ge", "Ge", "Ge", "Ge", "Ge", "Ge", "Ge", "Ge", "Ge", "Ge", "Ge", "Ge", "Ge", "Ge", "Ge", "Ge", "Ge", "Ge", "Ge", "Ge", "Ge", "Ge", "Ge", "Ge", "Ge", "Ge", "Ge", "Ge", "Ge", "Ge", "Ge", "Ge", "Ge", "Ge", "Ge", "Ge", "Ge", "Ge", "Ge", "Ge", "Ge", "Ge", "Ge", "Ge", "Ge", "Ge", "Pt", "Pt", "Ge", "Pt", "Pt", "Ge", "Ge", "Pt", "Ge", "Ge", "Pt", "Pt", "Pt", "Ta", "Ta", "Pt", "Pt", "Pt", "Pt", "Ta", "Pt", "Ta", "Pt", "Ta", "Pt", "Ta", "Pt", "Pt", "Pt", "Pt", "Ta", "Ta", "Pt", "Pt", "Pt", "Pt", "Pt", "Pt", "Pt", "Pt", "Pt", "Pt", "Pt", "Pt", "Ta", "Ta", "Pt", "Pt", "Pt", "Pt", "Ta", "Ta", "Pt", "Pt", "Pt", "Pt", "Ta", "Ta", "Pt", "Pt", "Pt", "Pt", "Ta", "Ta", "Pt", "Pt", "Pt", "Pt", "Pt", "Pt", "Pt", "Pt", "Pt", "Pt", "Pt", "Pt", "Ta", "Ta", "Pt", "Pt", "Pt", "Pt", "Ta", "Ta", "Pt", "Pt", "Pt", "Pt", "Ta", "Ta"], "cartesian_positions_angstrom": [[-5.306, -3.307, -15.22], [-7.278, -5.033, -15.16], [-3.241, -1.561, -15.137], [-1.313, 0.278, -14.838], [-2.695, 7.944, -14.78], [-4.648, 6.186, -14.696], [-8.733, 2.736, -14.631], [-6.697, 4.477, -14.625], [-2.088, 5.225, -14.27], [-6.15, 1.791, -14.192], [-4.056, 3.447, -14.175], [-8.234, 0.106, -14.175], [-6.999, -2.113, -13.182], [-0.859, 2.589, -13.137], [-4.298, -0.0, -13.153], [-4.21, -2.802, -12.901], [-1.821, -1.429, -12.563], [-6.236, -4.616, -12.549], [-7.422, 3.343, -12.251], [-9.392, 1.8, -12.216], [-5.171, 5.195, -12.236], [-2.424, 5.473, -11.86], [-6.162, 0.902, -11.781], [-8.14, -6.312, -11.362], [-3.056, 3.157, -11.334], [-8.283, -0.243, -11.316], [-2.617, 0.749, -11.333], [-4.356, 7.172, -10.929], [-8.418, -3.068, -10.926], [-5.471, 3.206, -10.77], [-5.923, -2.934, -10.715], [-4.054, -1.226, -10.699], [-2.026, 3.379, -8.906], [-0.032, 0.046, -8.904], [-8.093, -0.014, -8.84], [-4.01, 0.014, -8.562], [-3.985, 6.966, -8.506], [-6.012, 3.46, -8.432], [-6.018, -3.5, -8.358], [-3.988, -2.294, -7.734], [-8.102, -2.294, -7.819], [-1.969, 8.19, -7.846], [-6.08, 1.098, -7.795], [-1.964, 1.151, -7.804], [-3.934, 4.608, -7.796], [-8.107, 4.565, -7.794], [-8.027, -2.317, -5.325], [-2.007, 8.11, -5.325], [-6.02, 1.158, -5.325], [-8.027, 4.634, -5.325], [-2.007, 1.158, -5.325], [-4.013, 4.634, -5.325], [-4.013, -2.317, -5.325], [-6.02, -1.158, -4.506], [-8.027, 2.317, -4.506], [-4.013, 2.317, -4.506], [-6.02, 5.793, -4.506], [-8.027, -4.634, -4.506], [-2.007, 5.793, -4.506], [-2.007, -1.158, -4.506], [-6.02, -1.158, -2.048], [-8.027, 2.317, -2.048], [-4.013, 2.317, -2.048], [-6.02, 5.793, -2.048], [-8.027, -4.634, -2.048], [-2.007, 5.793, -2.048], [-2.007, -1.158, -2.048], [-4.013, 0.0, -1.229], [-6.02, 3.476, -1.229], [-2.007, 3.476, -1.229], [-4.013, 6.951, -1.229], [-6.02, -3.476, -1.229], [-8.027, 0.0, -1.229], [-2.007, 10.427, -1.229], [-4.013, 0.0, 1.229], [-6.02, 3.476, 1.229], [-2.007, 3.476, 1.229], [-4.013, 6.951, 1.229], [-6.02, -3.476, 1.229], [-8.027, 0.0, 1.229], [0.0, 0.0, 1.229], [-2.007, 1.158, 2.048], [-4.013, 4.634, 2.048], [-8.027, -2.317, 2.048], [-2.007, 8.11, 2.048], [-4.013, -2.317, 2.048], [-6.02, 1.158, 2.048], [-8.027, 4.634, 2.048], [-2.007, 1.158, 4.506], [-4.013, 4.634, 4.506], [-8.027, -2.317, 4.506], [-2.007, 8.11, 4.506], [-4.013, -2.317, 4.506], [-6.02, 1.158, 4.506], [-8.027, 4.634, 4.506], [-8.027, -4.634, 5.325], [-2.007, 5.793, 5.325], [-6.02, -1.158, 5.325], [-8.027, 2.317, 5.325], [-2.007, -1.158, 5.325], [-4.013, 2.317, 5.325], [-6.02, 5.793, 5.325], [-4.075, 2.33, 7.718], [-5.982, -1.156, 7.75], [-7.96, 2.353, 7.738], [-2.012, -1.192, 7.815], [-2.041, 5.808, 7.869], [-8.028, -4.6, 7.825], [-6.037, 5.788, 7.866], [-7.964, 0.032, 8.551], [-4.012, 0.048, 8.613], [-10.006, 3.464, 8.617], [-2.108, 3.438, 8.628], [-4.042, 6.952, 8.773], [-6.007, 3.455, 8.762], [-6.05, -3.4, 8.792], [-6.887, 0.332, 10.791], [-8.702, 3.066, 10.866], [-2.652, 2.386, 10.878], [-4.285, 0.399, 11.022], [-0.422, 1.353, 11.128], [-7.327, -3.248, 11.123], [-6.257, 2.793, 11.167], [-4.182, 7.174, 11.257], [-4.412, -2.185, 11.332], [-1.866, -0.71, 11.67], [-7.746, 5.16, 11.791], [-5.078, 4.936, 12.158], [-1.979, 6.768, 12.187], [-7.764, -1.16, 12.575], [-8.379, 1.63, 12.829], [-3.938, 2.784, 12.982], [-5.832, 0.806, 13.346], [-1.408, 1.93, 13.498], [-5.214, -1.83, 13.613], [-7.194, -3.717, 13.617], [-3.226, 0.007, 13.671], [-2.714, 9.528, 14.052], [-4.501, 7.484, 14.018], [-6.567, 5.885, 14.074], [-8.556, 4.052, 14.042], [-2.779, 5.366, 14.063], [-9.232, 0.363, 15.121], [-7.094, 2.238, 15.172], [-5.027, 4.052, 15.196], [-8.552, -2.208, 15.547], [-2.552, 3.053, 15.631], [-6.573, -0.463, 15.613], [-4.551, 1.317, 15.663], [-6.009, -3.107, 16.079], [-2.01, 0.334, 16.166], [-3.977, -1.396, 16.015], [-8.022, -4.94, 15.898], [-5.404, 6.412, 16.483], [-9.445, 2.9, 16.504], [-7.465, 4.668, 16.482], [-3.421, 8.102, 16.426], [-5.829, 2.777, 17.652], [-1.817, 6.213, 17.594], [-3.837, 4.513, 17.633], [-7.854, 0.991, 17.646], [-3.29, 1.87, 18.085], [-7.31, -1.638, 18.052], [-1.27, 3.581, 18.071], [-5.293, 0.107, 18.082], [-6.742, -4.3, 18.488], [-2.725, -0.835, 18.514], [-4.733, -2.554, 18.511], [-0.71, 0.917, 18.505], [-4.152, 6.917, 18.942], [-8.179, 3.443, 18.934], [-6.168, 5.185, 19.01], [-2.152, 8.636, 18.998], [-2.536, 5.044, 20.046], [-6.561, 1.572, 20.039], [-4.545, 3.313, 20.126], [-8.562, -0.181, 20.113], [-1.965, 2.359, 20.525], [-5.984, -1.122, 20.528], [-3.979, 0.611, 20.521], [-7.989, -2.857, 20.538], [-5.424, -3.779, 20.958], [-1.406, -0.318, 20.943], [-3.407, -2.063, 20.986], [-7.425, -5.524, 20.978], [-4.875, 5.731, 21.428], [-8.895, 2.255, 21.417], [-6.902, 3.988, 21.419], [-2.869, 7.445, 21.434], [-5.248, 2.089, 22.523], [-1.231, 5.564, 22.619], [-3.232, 3.828, 22.573], [-7.269, 0.339, 22.537], [-2.707, 1.166, 22.938], [-6.71, -2.285, 23.008], [-0.684, 2.914, 23.009], [-4.698, -0.588, 23.004], [-6.155, -4.964, 23.439], [-2.127, -1.506, 23.435], [-4.166, -3.204, 23.486], [-0.141, 0.241, 23.424], [-3.599, 6.284, 23.93], [-7.602, 2.763, 23.858], [-5.574, 4.504, 23.91], [-9.586, 1.047, 24.016], [-1.99, 4.373, 25.108], [-5.953, 0.877, 24.949], [-3.966, 2.64, 24.921], [-7.962, -0.847, 25.026]]}, "structure_relaxed_in_r2scan": {"lattice_angstrom": [[-2.007, 10.427, 0.0], [-8.027, -6.951, 0.0], [-4.105, -1.98, 40.553]], "species": ["Pt", "Pt", "Pt", "Pt", "Ta", "Pt", "Pt", "Ta", "Pt", "Pt", "Pt", "Pt", "Pt", "Ta", "Pt", "Ta", "Pt", "Pt", "Pt", "Ge", "Pt", "Ge", "Ge", "Pt", "Pt", "Pt", "Ge", "Ge", "Pt", "Ge", "Ge", "Pt", "Ge", "Ge", "Ge", "Ge", "Ge", "Ge", "Ge", "Ge", "Ge", "Ge", "Ge", "Ge", "Ge", "Ge", "Ge", "Ge", "Ge", "Ge", "Ge", "Ge", "Ge", "Ge", "Ge", "Ge", "Ge", "Ge", "Ge", "Ge", "Ge", "Ge", "Ge", "Ge", "Ge", "Ge", "Ge", "Ge", "Ge", "Ge", "Ge", "Ge", "Ge", "Ge", "Ge", "Ge", "Ge", "Ge", "Ge", "Ge", "Ge", "Ge", "Ge", "Ge", "Ge", "Ge", "Ge", "Ge", "Ge", "Ge", "Ge", "Ge", "Ge", "Ge", "Ge", "Ge", "Ge", "Ge", "Ge", "Ge", "Ge", "Ge", "Ge", "Ge", "Ge", "Ge", "Ge", "Ge", "Ge", "Ge", "Ge", "Ge", "Ge", "Ge", "Ge", "Ge", "Ge", "Ge", "Ge", "Pt", "Pt", "Ge", "Pt", "Pt", "Ge", "Ge", "Pt", "Ge", "Ge", "Pt", "Pt", "Pt", "Ta", "Ta", "Pt", "Pt", "Pt", "Pt", "Ta", "Pt", "Ta", "Pt", "Ta", "Pt", "Ta", "Pt", "Pt", "Pt", "Pt", "Ta", "Ta", "Pt", "Pt", "Pt", "Pt", "Pt", "Pt", "Pt", "Pt", "Pt", "Pt", "Pt", "Pt", "Ta", "Ta", "Pt", "Pt", "Pt", "Pt", "Ta", "Ta", "Pt", "Pt", "Pt", "Pt", "Ta", "Ta", "Pt", "Pt", "Pt", "Pt", "Ta", "Ta", "Pt", "Pt", "Pt", "Pt", "Pt", "Pt", "Pt", "Pt", "Pt", "Pt", "Pt", "Pt", "Ta", "Ta", "Pt", "Pt", "Pt", "Pt", "Ta", "Ta", "Pt", "Pt", "Pt", "Pt", "Ta", "Ta"], "cartesian_positions_angstrom": [[-5.319, -3.332, -15.182], [-7.321, -5.027, -15.108], [-3.256, -1.588, -15.153], [-1.352, 0.279, -14.762], [-2.715, 7.941, -14.721], [-4.613, 6.142, -14.718], [-8.731, 2.726, -14.589], [-6.714, 4.477, -14.552], [-2.06, 5.168, -14.217], [-6.143, 1.782, -14.166], [-4.065, 3.449, -14.18], [-8.247, 0.099, -14.117], [-6.922, -2.101, -13.166], [-0.92, 2.636, -13.085], [-4.37, -0.091, -13.165], [-4.192, -2.864, -12.893], [-1.832, -1.465, -12.562], [-6.319, -4.636, -12.504], [-7.432, 3.344, -12.201], [-9.374, 1.777, -12.144], [-5.144, 5.153, -12.248], [-2.41, 5.475, -11.801], [-6.16, 0.87, -11.755], [-8.191, -6.399, -11.357], [-3.071, 3.179, -11.261], [-8.277, -0.252, -11.266], [-2.7, 0.753, -11.372], [-4.324, 7.136, -10.917], [-8.393, -3.053, -10.877], [-5.481, 3.182, -10.743], [-5.891, -2.97, -10.706], [-4.033, -1.257, -10.702], [-2.018, 3.393, -8.898], [-0.041, 0.078, -8.894], [-8.086, -0.006, -8.82], [-4.019, 0.023, -8.581], [-3.986, 6.989, -8.5], [-6.017, 3.473, -8.411], [-6.019, -3.459, -8.351], [-3.981, -2.273, -7.72], [-8.112, -2.281, -7.814], [-1.958, 8.2, -7.858], [-6.074, 1.102, -7.798], [-1.987, 1.162, -7.817], [-3.926, 4.629, -7.802], [-8.098, 4.594, -7.807], [-8.027, -2.317, -5.325], [-2.007, 8.11, -5.325], [-6.02, 1.158, -5.325], [-8.027, 4.634, -5.325], [-2.007, 1.158, -5.325], [-4.013, 4.634, -5.325], [-4.013, -2.317, -5.325], [-6.02, -1.158, -4.506], [-8.027, 2.317, -4.506], [-4.013, 2.317, -4.506], [-6.02, 5.793, -4.506], [-8.027, -4.634, -4.506], [-2.007, 5.793, -4.506], [-2.007, -1.158, -4.506], [-6.02, -1.158, -2.048], [-8.027, 2.317, -2.048], [-4.013, 2.317, -2.048], [-6.02, 5.793, -2.048], [-8.027, -4.634, -2.048], [-2.007, 5.793, -2.048], [-2.007, -1.158, -2.048], [-4.013, 0.0, -1.229], [-6.02, 3.476, -1.229], [-2.007, 3.476, -1.229], [-4.013, 6.951, -1.229], [-6.02, -3.476, -1.229], [-8.027, 0.0, -1.229], [-2.007, 10.427, -1.229], [-4.013, 0.0, 1.229], [-6.02, 3.476, 1.229], [-2.007, 3.476, 1.229], [-4.013, 6.951, 1.229], [-6.02, -3.476, 1.229], [-8.027, 0.0, 1.229], [0.0, 0.0, 1.229], [-2.007, 1.158, 2.048], [-4.013, 4.634, 2.048], [-8.027, -2.317, 2.048], [-2.007, 8.11, 2.048], [-4.013, -2.317, 2.048], [-6.02, 1.158, 2.048], [-8.027, 4.634, 2.048], [-2.007, 1.158, 4.506], [-4.013, 4.634, 4.506], [-8.027, -2.317, 4.506], [-2.007, 8.11, 4.506], [-4.013, -2.317, 4.506], [-6.02, 1.158, 4.506], [-8.027, 4.634, 4.506], [-8.027, -4.634, 5.325], [-2.007, 5.793, 5.325], [-6.02, -1.158, 5.325], [-8.027, 2.317, 5.325], [-2.007, -1.158, 5.325], [-4.013, 2.317, 5.325], [-6.02, 5.793, 5.325], [-4.058, 2.328, 7.72], [-5.964, -1.146, 7.753], [-7.936, 2.342, 7.73], [-2.008, -1.197, 7.825], [-2.038, 5.809, 7.874], [-8.013, -4.603, 7.839], [-6.011, 5.792, 7.864], [-7.956, 0.027, 8.548], [-4.0, 0.061, 8.624], [-9.98, 3.456, 8.578], [-2.09, 3.432, 8.634], [-4.023, 6.951, 8.774], [-6.0, 3.468, 8.745], [-6.003, -3.4, 8.785], [-6.902, 0.402, 10.771], [-8.689, 3.159, 10.837], [-2.67, 2.358, 10.846], [-4.304, 0.287, 11.062], [-0.44, 1.331, 11.181], [-7.406, -3.22, 11.108], [-6.288, 2.892, 11.161], [-4.181, 7.173, 11.238], [-4.425, -2.288, 11.262], [-1.916, -0.737, 11.693], [-7.765, 5.314, 11.74], [-5.089, 4.977, 12.104], [-1.975, 6.787, 12.12], [-7.765, -1.096, 12.595], [-8.411, 1.672, 12.787], [-3.972, 2.818, 12.968], [-5.865, 0.875, 13.316], [-1.431, 1.94, 13.441], [-5.215, -1.799, 13.506], [-7.229, -3.664, 13.626], [-3.241, 0.066, 13.679], [-2.741, 9.551, 14.067], [-4.413, 7.406, 14.066], [-6.581, 5.94, 14.041], [-8.588, 4.102, 14.008], [-2.727, 5.384, 14.007], [-9.222, 0.411, 15.111], [-7.131, 2.288, 15.122], [-5.083, 4.05, 15.12], [-8.57, -2.187, 15.577], [-2.586, 3.07, 15.57], [-6.584, -0.452, 15.569], [-4.57, 1.317, 15.658], [-6.03, -3.084, 16.047], [-2.039, 0.357, 16.172], [-3.985, -1.424, 15.94], [-8.054, -4.935, 15.871], [-5.407, 6.414, 16.456], [-9.457, 2.932, 16.503], [-7.483, 4.696, 16.456], [-3.424, 8.125, 16.443], [-5.84, 2.801, 17.606], [-1.82, 6.228, 17.588], [-3.842, 4.525, 17.6], [-7.856, 1.015, 17.601], [-3.311, 1.891, 18.081], [-7.31, -1.612, 18.036], [-1.28, 3.59, 18.026], [-5.282, 0.102, 18.056], [-6.748, -4.294, 18.463], [-2.729, -0.827, 18.49], [-4.729, -2.551, 18.49], [-0.712, 0.926, 18.502], [-4.157, 6.914, 18.925], [-8.176, 3.444, 18.929], [-6.165, 5.185, 19.018], [-2.146, 8.632, 19.022], [-2.537, 5.049, 20.0], [-6.555, 1.569, 19.977], [-4.544, 3.319, 20.107], [-8.551, -0.178, 20.104], [-1.966, 2.353, 20.504], [-5.978, -1.132, 20.513], [-3.969, 0.604, 20.518], [-7.981, -2.862, 20.512], [-5.421, -3.782, 20.935], [-1.4, -0.324, 20.941], [-3.393, -2.077, 20.988], [-7.409, -5.539, 20.973], [-4.872, 5.725, 21.441], [-8.881, 2.24, 21.416], [-6.882, 3.974, 21.405], [-2.863, 7.437, 21.439], [-5.231, 2.074, 22.517], [-1.213, 5.555, 22.59], [-3.219, 3.813, 22.56], [-7.245, 0.321, 22.528], [-2.685, 1.151, 22.913], [-6.693, -2.312, 22.969], [-0.674, 2.902, 23.003], [-4.675, -0.608, 23.007], [-6.126, -4.989, 23.415], [-2.119, -1.521, 23.454], [-4.149, -3.214, 23.516], [-0.118, 0.236, 23.404], [-3.576, 6.259, 23.934], [-7.566, 2.718, 23.838], [-5.553, 4.481, 23.937], [-9.573, 1.028, 24.017], [-1.969, 4.348, 25.034], [-5.927, 0.834, 24.924], [-3.942, 2.602, 24.924], [-7.929, -0.873, 25.019]]}}], "notes_on_the_results": {"notes": ["at hole barriers under 0.02 eV the Fermi level is inside r²SCAN's own valence band, whose holes may hold the barrier up", "in 1 of its 2 cells the two crystals have mixed, so the interface isn't abrupt: the barrier there is that of the mixed layer found, and not of the contact's own crystal and face, and the interface energy includes the heat of that reaction, as far as this thin cell and short search let it go", "the search could add or remove atoms at the chemical potentials given, as if from a reservoir, and the interface energy includes what that gained; had the two crystals been their only source, with pure elements left over, the same cells would give 1.10 J/m², or less if those elements reacted in turn"]}, "run_times": ["structure search with the learned potential PET-MAD, 6 runs (178 to 239 atoms): 795 to 1,431 s each on 16 vCPUs (AMD EPYC, Intel Xeon).", "r²SCAN relaxation in our DFT code (178 atoms): 593 s on 16 vCPUs (AMD EPYC).", "r²SCAN single point in our DFT code (178 atoms): 1,177 s on 60 vCPUs (Intel Xeon).", "r²SCAN relaxation in our DFT code (209 atoms): 226 s on 60 vCPUs (AMD EPYC).", "r²SCAN single point in our DFT code (209 atoms): 343 s on 60 vCPUs (AMD EPYC)."]}